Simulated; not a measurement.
{"formula": "Nb6OsPt", "space_group": "Pm-3", "property": "Mössbauer parameters", "of": {"nucleus": "189Os"}, "method": {"name": "r²SCAN", "program": "dft", "known_error": "In our tests its isomer shifts missed 5 measured ones by 0.18 mm/s on average, of a range of 5.3."}, "notes": ["The parameters are for atoms at rest. They are calculated with harder PAW data than usual. Velocities are for the γ ray of 36.2 keV.", "The isomer shift is against a source of ¹⁸⁹Ir, from the density at the nucleus by a straight line that is fitted to the measured shifts of 5 sites. So few sites, none of them in an alloy, make the known error itself unsure, and three of them are complex ions, which we calculated in salts of our own choice.", "The values leave out spin–orbit coupling."], "structure": {"cell": {"a": 5.16}, "sites": [["Nb", "6f", 0.2473, 0, 0.5], ["Os", "1a", 0, 0, 0], ["Pt", "1b", 0.5, 0.5, 0.5]], "relaxed_in": "r²SCAN", "starting_structure": "a calculated one, made by putting other elements into a structure from the Materials Project or the Crystallography Open Database and relaxing it with the learned potential PET-OMat"}, "values": {"sites": {"Os": {"isomer_shift_mm_per_s": -1.44, "quadrupole_coupling_mm_per_s": 0}}}, "ground_state": {"method": "r²SCAN", "program": "dft", "energy_above_hull_meV_per_atom": 0, "magnetic_order": "none"}, "notes_on_the_results": {"notes": ["By Löwdin's projections, Os's d orbitals hold 6.88 electrons. These counts move charge from anions to cations, so they compare only between sites with like neighbours, and to about 0.03 electron."]}, "run_times": {"this_property": ["r²SCAN single point with electric field gradients (8 atoms, 2,662 k-points, 800 eV cutoff): 18 s on 16 vCPUs (Intel Xeon).", "r²SCAN single point with electric field gradients (8 atoms, 1,372 k-points, 800 eV cutoff): 44 s on 4 vCPUs (Intel Xeon).", "r²SCAN single point (8 atoms, 686 k-points): 16 s on 4 vCPUs (Intel Xeon).", "Together these used 8.8 vCPU-minutes."]}}